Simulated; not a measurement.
{"formula": "Sr2AlGe", "space_group": "P2_1/m", "property": "optical response and colour of a metal", "method": {"name": "r²SCAN", "program": "dft", "known_error": "In our tests on 21 metals, its reflectance near 633 nm missed the measured one by 4 percentage points in the median, but by 19 to 28 in copper, TiN and AuAl₂, and in an earlier test by 38 in VN."}, "notes": ["The spectrum is that of independent particles, without local fields or spin–orbit coupling. The free electrons' damping isn't calculated, but taken as 0.1 eV. The transitions between bands are smeared by 0.1 eV, and their lifetimes, which would smooth peaks and dips, are left out.", "A reflectance is a flat surface's at normal incidence, and the colour is that of its mirror reflection in daylight. They and ε are means over polarisations. The film is free-standing and has that mean ε, and the sunlight is AM1.5G. The sphere is far smaller than the wavelength, and a value for a range is a mean over photon energy.", "The lowest plasmon is taken as the first energy at which ε₁ rises through zero with an ε₂ under 2, or under 5 if that zero is sharp. The strongest peak of energy loss can lie far higher. Over 8 eV ε₁ often grazes zero, so the plasmon can be many eV wide, and another zero could have counted. Its energy hasn't been tested against measurement."], "values": {"unscreened_plasma_energy_of_free_electrons_eV": 2.06, "least_unscreened_plasma_energy_over_polarisations_eV": 1.3, "polarisation_of_plasmon_and_onset": "in the direction in which the crystal conducts best", "lowest_plasmon_eV": 11.49, "interband_onset_eV": null, "reflectance_percent": {"450 nm": 43, "550 nm": 41, "633 nm": 45, "650 nm": 45}, "permittivity_at_633_nm": {"ε1": 5.5, "ε2": 15}, "interband_ε2": {"0.5 eV": 3.6, "0.75 eV": 7.4, "1 eV": 9.5, "1.25 eV": 10, "1.5 eV": 13, "2 eV": 15, "3 eV": 11, "5 eV": 5.9}, "colour_CIELAB": {"L*": 71, "a*": 3, "b*": -1, "C*": 3}, "sunlight_absorbed_by_an_opaque_piece_percent": 59, "daylight_through_a_10_nm_film_percent": 32, "width_of_hyperbolic_range_eV": 0.1, "absorption_of_a_small_sphere_in_water_um2_per_um3": {"400 to 700 nm": 16, "700 to 1350 nm": 5.2}, "mean_interband_ε2_from_800_to_2500_nm": 9.1}, "structure": {"cell": {"a": 6.437, "b": 4.29, "c": 9.382, "beta": 107.22}, "sites": [["Sr", "2e", 0.2042, 0.25, 0.4252], ["Sr", "2e", 0.7168, 0.25, 0.9333], ["Al", "2e", 0.6552, 0.25, 0.2792], ["Ge", "2e", 0.1539, 0.25, 0.7833]], "relaxed_in": "r²SCAN", "starting_structure": "a calculated one from the Alexandria database"}, "ground_state": {"method": "r²SCAN", "program": "dft", "energy_above_hull_meV_per_atom": 46, "magnetic_order": "none"}, "notes_on_the_results": {"notes": ["The free electrons' plasma energy is 2.06 eV (2.5 at 36° from c, 2.2 along b and 1.3 at 18° from a). The plasmon is given for light polarised in the direction in which the crystal conducts best. That polarisation's ε₁ first rises through zero at 0.63 eV, but with an ε₂ of 9.3 that is too damped to count as a plasmon. The lowest zero that is sharp, or has little loss, is the plasmon at 11.49 eV.", "Up to 8 eV, the mean ε₂ of the transitions between bands has a local peak of 16 at 1.9 eV. For light polarised in the direction in which the crystal conducts best, the ε₂ of the transitions between bands is already over 1 at 0.3 eV, the lowest energy that is looked at, so no onset is given. A clear window, in which it stays under 1 just above the plasmon, is looked for only where the plasmon lies under 5 eV.", "At 633 nm, by axis, ε is −2.0 + 21i along b, 7.0 + 10i at 38° from c and 12 + 15i at 21° from a. Depending on the polarisation, the reflectance runs from 36 to 56%, a contrast of 20 points.", "The absorption of a small sphere of it in water has no strong, clear peak between 0.5 and 5 eV, but rises to 86 μm² per μm³ by 5 eV. The sphere's plasmon needs ε₁ near −3.5 and a small ε₂.", "From 0.41 eV to 0.51 eV the crystal is hyperbolic: ε₁ is negative for one polarisation and positive for another, and in both larger in size than ε₂. The loss matters least at 0.47 eV, where ε is −15 + 10i at 39° from c and 9.4 + 6.2i at 22° from a. Its lower end is set by the positive ε₁, and just beyond it ε is 6.8 + 7.4i at 22° from a. Its upper end is set by the negative ε₁, and just beyond it ε is −8.7 + 9.2i at 39° from c."]}, "run_times": {"this_property": ["r²SCAN single point with independent-particle optics (8 atoms, 240 k-points, 120-point k-mesh for the optics, 125 bands, k·p interpolation between the k-points): 1.8 min on 4 vCPUs (AMD EPYC)."]}}